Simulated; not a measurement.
{"formula": "YScO2(O2)", "space_group": "Cm", "property": "infrared spectrum", "method": {"name": "r²SCAN, from the harmonic vibrations at Γ and the Born charges", "program": "dft", "known_error": "In our tests of r²SCAN on 200 measured infrared and Raman lines of 41 crystals, half of the frequencies were within 1.6% and nine in ten within 7%, soft ones worst, but no intensity was compared with a measurement."}, "notes": ["By symmetry, the optical modes are 10A′ + 5A″, seen in both Raman and infrared spectra.", "Only a few kinds of bond are examined in naming a mode's motion, so it may also stretch others.", "The lines are at their harmonic, transverse frequencies. Stability away from Γ wasn't calculated. Intensities are areas, averaged over directions and for a mole of the formula as it's written. A relative one has the largest as 100. Brackets give the direction of the field that is absorbed. Only the main shares of the kinetic energy are given.", "The remaining notes are on the crystal's structure and ground state.", "The gap in r²SCAN is typically 20 to 30% too narrow, by our tests."], "structure": {"cell": {"a": 6.687, "b": 3.558, "c": 5.945, "beta": 96.06}, "sites": [["Y", "2a", 0, 0, 0], ["Sc", "2a", 0.3608, 0, 0.4551], ["O", "2a", 0.038, 0, 0.3874], ["O", "2a", 0.3278, 0, 0.0969], ["O", "2a", 0.5855, 0, 0.7637], ["O", "2a", 0.7762, 0, 0.6639]], "relaxed_in": "r²SCAN", "starting_structure": "a calculated one from the Alexandria database"}, "values": {"infrared_active_lines": 15, "strongest_line_cm-1": 293, "its_intensity_km_per_mol": 747, "total_intensity_km_per_mol": 4108, "highest_polar_longitudinal_frequency_cm-1": 923, "lines": [{"frequency_cm-1": 166, "symmetry": "A″ (∥ b)", "relative_intensity": 0, "raman_active": true, "kinetic_energy": "Sc 51%, Y 37%"}, {"frequency_cm-1": 174, "symmetry": "A′ (⊥ b)", "relative_intensity": 0, "raman_active": true, "kinetic_energy": "Sc 45%, Y 43%"}, {"frequency_cm-1": 268, "symmetry": "A′ (⊥ b)", "relative_intensity": 67, "raman_active": true, "kinetic_energy": "O 71%, Sc 27%", "motion": "shifts O₂ groups"}, {"frequency_cm-1": 293, "symmetry": "A″ (∥ b)", "relative_intensity": 100, "raman_active": true, "kinetic_energy": "O 73%, Sc 20%", "motion": "shifts O₂ groups"}, {"frequency_cm-1": 302, "symmetry": "A′ (⊥ b)", "relative_intensity": 71, "raman_active": true, "kinetic_energy": "Y 49%, O 45%", "motion": "stretches Y–O"}, {"frequency_cm-1": 356, "symmetry": "A′ (⊥ b)", "relative_intensity": 68, "raman_active": true, "kinetic_energy": "Sc 48%, O 47%", "motion": "stretches Sc–O"}, {"frequency_cm-1": 361, "symmetry": "A″ (∥ b)", "relative_intensity": 37, "raman_active": true, "kinetic_energy": "O 95%", "motion": "stretches Sc–O"}, {"frequency_cm-1": 375, "symmetry": "A′ (⊥ b)", "relative_intensity": 75, "raman_active": true, "kinetic_energy": "O 81%, Sc 16%", "motion": "stretches Sc–O"}, {"frequency_cm-1": 398, "symmetry": "A″ (∥ b)", "relative_intensity": 3, "raman_active": true, "kinetic_energy": "O 94%", "motion": "turns O₂ groups"}, {"frequency_cm-1": 421, "symmetry": "A′ (⊥ b)", "relative_intensity": 29, "raman_active": true, "kinetic_energy": "O 97%", "motion": "stretches Sc–O and Y–O"}, {"frequency_cm-1": 456, "symmetry": "A″ (∥ b)", "relative_intensity": 34, "raman_active": true, "kinetic_energy": "O 94%", "motion": "stretches Y–O"}, {"frequency_cm-1": 481, "symmetry": "A′ (⊥ b)", "relative_intensity": 8, "raman_active": true, "kinetic_energy": "O 97%", "motion": "stretches Sc–O"}, {"frequency_cm-1": 494, "symmetry": "A′ (⊥ b)", "relative_intensity": 23, "raman_active": true, "kinetic_energy": "O 91%", "motion": "stretches Y–O"}, {"frequency_cm-1": 503, "symmetry": "A′ (⊥ b)", "relative_intensity": 33, "raman_active": true, "kinetic_energy": "O 94%", "motion": "stretches Y–O"}, {"frequency_cm-1": 921, "symmetry": "A′ (⊥ b)", "relative_intensity": 3, "raman_active": true, "kinetic_energy": "O 100%", "motion": "stretches O–O"}]}, "ground_state": {"method": "r²SCAN", "program": "dft", "energy_above_hull_meV_per_atom": 76, "magnetic_order": "none"}, "notes_on_the_results": {"notes": ["The Born charges, as means over directions and each element's atoms, are 3.72 for Y, 3.67 for Sc and −1.85 for O. A line's dipole needn't follow from the mean Born charges, since their principal values run from −2.78 to −0.63 for O."]}, "run_times": {"this_property": ["r²SCAN DFPT Γ-point phonons, permittivity and Born charges with their ground state (6 atoms, 128 k-points, further k-points of its own for the field's response): 10 s on 16 vCPUs (AMD EPYC)."]}}